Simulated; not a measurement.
{"formula": "La2Au4Sn3Ge", "space_group": "P-4m2", "property": "Mössbauer parameters", "of": {"nucleus": "197Au"}, "method": {"name": "r²SCAN", "program": "dft", "known_error": "Those of linear gold(I) were 11 to 38% too small, and those of square-planar gold(III) up to 1.9 mm/s off, most of all where the measured one is near zero."}, "notes": ["Spin–orbit coupling is left out, which can move the gradients at and beside Au and Sn. In our tests it moved some heavy elements' by next to nothing, and Bi's in Bi₂Se₃ by over half.", "The line was fitted to shifts from −1.47 to +2.45 mm/s, so one outside that range may be further off."], "caution": "Some of these results are doubtful; see the notes after them.", "structure": {"cell": {"a": 4.681, "c": 10.828}, "sites": [["La", "2g", 0, 0.5, 0.249], ["Au", "1a", 0, 0, 0], ["Au", "1b", 0.5, 0.5, 0], ["Au", "2g", 0, 0.5, 0.6233], ["Sn", "1c", 0.5, 0.5, 0.5], ["Sn", "2g", 0, 0.5, 0.8675], ["Ge", "1d", 0, 0, 0.5]], "relaxed_in": "r²SCAN", "starting_structure": "a calculated one from the Alexandria database"}, "values": {"sites": {"Au1": {"isomer_shift_mm_per_s": null, "quadrupole_splitting_mm_per_s": -1.55, "Vzz_1e21_V_per_m2": -14.6, "asymmetry": 0, "Vzz_axis": "along c"}, "Au2": {"isomer_shift_mm_per_s": null, "quadrupole_splitting_mm_per_s": -1.54, "Vzz_1e21_V_per_m2": -14.5, "asymmetry": 0, "Vzz_axis": "along c"}, "Au3": {"isomer_shift_mm_per_s": null, "quadrupole_splitting_mm_per_s": 0.53, "Vzz_1e21_V_per_m2": 4.94, "asymmetry": 0.14, "Vzz_axis": "at right angles to c"}}}, "ground_state": {"method": "r²SCAN", "program": "dft", "energy_above_hull_meV_per_atom": 20, "magnetic_order": "none"}, "notes_on_the_results": {"notes": ["The parameters are for atoms at rest. Velocities are for the γ ray of 77.3 keV. The splitting has the sign of eQVzz, for the ground level's tabulated quadrupole moment Q of +547 mb (Stone, IAEA, INDC(NDS)-0833, 2021). A site's number counts its element's sites in the structure's order.", "At Au1 the isomer shift comes out as +2.46 mm/s.", "At Au2 the isomer shift comes out as +2.47 mm/s.", "At Au3 the isomer shift comes out as +3.34 mm/s.", "At Au3, a coarser mesh of k-points changes the quadrupole splitting by 0.07 mm/s.", "By Löwdin's projections in the DFT code, Au1's d orbitals hold 9.64 electrons, and dxy + dx²−y² − (dxz + dyz)/2 − dz² is +0.02, with z along the axis of Vzz; Au2's d orbitals hold 9.64 electrons, and dxy + dx²−y² − (dxz + dyz)/2 − dz² is +0.02, with z along the axis of Vzz; Au3's d orbitals hold 9.57 electrons, and dxy + dx²−y² − (dxz + dyz)/2 − dz² is 0.00, with z along the axis of Vzz. These counts move charge from anions to cations, so they compare only between sites with like neighbours, and to about 0.03 electron. A positive imbalance makes Vzz more positive, but uneven p orbitals, which aren't counted, often outweigh it.", "The isomer shift is against a source in Pt, from the density at the nucleus by a straight line that is fitted to the measured shifts of 12 sites. It misses those by nearly a fifth of their range, so the shift isn't given as a value."]}, "run_times": {"this_property": ["r²SCAN single point with electric field gradients (10 atoms, 1,620 k-points): 4.2 min on 4 vCPUs (Intel Xeon).", "r²SCAN single point with electric field gradients on a coarser k-mesh as a check (10 atoms, 768 k-points): 72 s on 4 vCPUs (Intel Xeon).", "r²SCAN single point (10 atoms, 384 k-points): 47 s on 4 vCPUs (AMD EPYC).", "Together these used 25 vCPU-minutes."]}}